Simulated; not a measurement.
{"formula": "MgIn2IrO6", "space_group": "R3", "property": "refractive index and optical absorption", "method": {"name": "r²SCAN by independent particles, moved to HSE06's gap, without excitons, local fields, phonons or spin–orbit coupling", "program": "The DFT code (and the DFT code for the ground state's spin–orbit coupling)", "known_error": "We have no test on magnets, and in our tests on 54 other crystals with direct gaps over 1.2 eV, it missed the refractive index measured below the gap by 3% on average."}, "notes": ["Spin–orbit coupling, which is left out, may change the gap and this spectrum.", "The onsets share the error of HSE06's gap. In our one test on a magnet of a 4d or 5d metal HSE06's gap was about 2 eV wider than the measured one, and in 44 magnetic insulators of 3d metals it missed by 0.7 eV on average.", "The remaining notes are on the crystal's structure and ground state.", "The ground state's two gaps alone don't show whether spin–orbit coupling has inverted the bands.", "The magnetic orders were compared without spin–orbit coupling, which is strong on Ir, and can change which is lowest.", "r²SCAN can choose the wrong magnetic order, or give one to a crystal that really has none."], "caution": "Some of these results are doubtful; see the notes after them.", "values": {"refractive_index_at_long_wavelengths": 2.39, "electronic_permittivity": 5.74, "refractive_index_at_589_nm": 2.22, "refractive_index_at_589_nm_by_polarisation": {"across c": 1.9, "along c": 2.59}, "birefringence_at_long_wavelengths": 0.415, "birefringence_at_589_nm": 0.918, "abbe_number": null, "onset_of_direct_absorption_at_1_per_μm_eV": 1.65, "onset_above_band_gap_eV": 0.12, "onset_of_direct_absorption_at_10_per_μm_eV": 1.76, "direct_absorption_at_589_nm_per_μm": 33, "efficiency_of_an_ideal_solar_cell_0.5_μm_thick_by_direct_absorption_percent": 25.0}, "structure": {"cell": {"a": 5.352, "c": 14.024}, "sites": [["Mg", "3a", 0, 0, 0], ["In", "3a", 0, 0, 0.2147], ["In", "3a", 0, 0, 0.7204], ["Ir", "3a", 0, 0, 0.5092], ["O", "9b", 0.0124, 0.3804, 0.7693], ["O", "9b", 0.0233, 0.7189, 0.6002]], "relaxed_in": "r²SCAN", "starting_structure": "a calculated one from the Alexandria database"}, "ground_state": {"method": "r²SCAN", "program": "The DFT code, and the DFT code for spin–orbit coupling, in r²SCAN's locally collinear form", "energy_above_hull_meV_per_atom": 98, "magnetic_order": "antiferromagnetic"}, "notes_on_the_results": {"notes": ["Every transition is moved up by 1.36 eV, which makes the least direct gap 1.65 eV, as in HSE06. The band gap in HSE06 is 1.53 eV, and without phonons nothing is absorbed between the two.", "The transition across r²SCAN's least direct gap is weak: its Kane energy 2|p|²/m is 0.02 eV, as a mean over polarisations (0.03 across c and 0.00 along c). No transition at that point up to 3.0 eV higher has a mean Kane energy of 1 eV.", "The polarisations' onsets lie close together: their spread, from where one reaches 1 per μm to where all do, is 0.06 eV.", "Up to 9 eV, the mean ε₂, smoothed by 0.1 eV, has peaks of 6.7 at 2.0 eV, 0.96 at 2.8 eV, 2.8 at 4.3 eV and 6.5 at 7.8 eV.", "Light of 589 nm lies above the direct gap, so the index there is the real part of a complex one, which we haven't tested and which can change fast with the wavelength. The mean index doesn't rise from 656 nm to 486, where it is 2.67 and 1.61, so it has no Abbe number.", "The mean indices, the absorption, its onsets and the efficiency are from n and k averaged over the three principal polarisations, whose permittivities are the eigenvalues of the complex tensor. The electronic permittivity is the mean of those eigenvalues in the static limit, and so needn't be the mean index squared. At 589 nm the three polarisations have indices of 1.71, 2.38 and 2.56, and coefficients 4πk/λ of 9.1, 75 and 15 per μm. The principal polarisations aren't all linear here, so their indices differ from those of linear ones, which give the birefringence. The calculated state has less symmetry than the space group, so the principal polarisations aren't those that the space group singles out, and this spectrum is that of one domain. A figure across c is from ε averaged over that plane. Where the polarisations differ much, a real film or powder can be far from their mean, depending on its grains' size and orientation. Strong transitions at lower photon energies push at least one polarisation's ε₁ near or below zero there. Local fields and those transitions' lifetimes would move and weaken that resonance, so the values at this wavelength are only rough.", "Sunlight (AM1.5G) offers 27.9 mA/cm² above the band gap of 1.53 eV, of which a film 500 nm thick on a mirror, with no reflection at its front, absorbs 22.1 by direct transitions. With only the radiative loss of a perfect absorber with that gap, a film's efficiency would be 25.0%. That is as uncertain as the absorption near the edge.", "The shift exceeds the gap that it corrects, so the strength of the absorption near the edge is uncertain. Where that absorption is strong, the index is uncertain too, even at long wavelengths. In a magnet one shift for all transitions is crude, and those within an ion's own shell, which colour many such crystals, are missing. Its magnetic order, with its orbitals, has less symmetry than the given structure, and so adds to any difference between polarisations. Domains, or warmth, would average that part out. If p, d or f levels of Ir form a band edge, spin–orbit coupling mixes them, which can brighten a weak or forbidden transition, though not one that parity forbids.", "The order of its spins splits polarisations that the given structure makes alike, so the spread of the onsets is unsure, and the birefringence may owe something to that order.", "HSE06 can hold up moments and open a false gap in a compound of a 4d or 5d metal that is really a metal, as many ruthenates and molybdates are.", "The remaining notes are on the crystal's structure and ground state.", "A distortion to a lower symmetry strains the crystal by up to 1.0% and shifts atoms by up to 0.03 Å, which is averaged out in the structure that is given.", "Without a U, the gap in r²SCAN of a compound with moments on an open d shell can be several times too narrow.", "Spin–orbit coupling takes the ground state's largest spin moment from 0.48 to 0.11 μB.", "The two runs' gaps are 0.51 eV with the coupling and 0.26 eV without it. The gap with the coupling is given as it stands, so its difference from the ground state's own gap includes the change of PAW data. With the coupling, single spins ended up to 49° from their starting order and axis, so its changes include that.", "With spin–orbit coupling, Ir's spin density can point many ways within each atom, and r²SCAN has no unique form for that. The run with it takes the locally collinear form, which follows the spin's direction at each point. The gap and Ir's spin can depend strongly on that choice, and on the code. The projected form, which is the DFT code's default and takes only the spin along one axis, tends to give narrower gaps, and the multicollinear form wider ones. None is known to be the most accurate."]}, "run_times": {"this_property": ["HSE06 single point with band energies (20 atoms, 32 k-points, bands at 3 k-points, spin-polarised): 65 s on 16 vCPUs (AMD EPYC).", "r²SCAN single point with independent-particle optics (20 atoms, 168 k-points, 84-point k-mesh for the optics, 153 bands, k·p interpolation between the k-points, spin-polarised): 89 s on 16 vCPUs (AMD EPYC).", "r²SCAN single point with independent-particle optics (20 atoms, 168 k-points, 1 k-point for the optics, 33 empty bands, spin-polarised): 65 s on 16 vCPUs (AMD EPYC).", "Together these used 58 vCPU-minutes."]}}